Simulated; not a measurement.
{"formula": "Li3AlN2", "space_group": "Ia-3", "property": "lattice thermal conductivity", "of": {"temperature_K": 300}, "method": {"name": "the phonons' Boltzmann equation with three-phonon, four-phonon and isotope scattering, and wave-like tunnelling between branches, on forces from r²SCAN", "program": "The DFT code, phono3py 4.13 and FourPhonon 1.3, with our own scripts for the force constants", "known_error": "In our test of r²SCAN near 300 K on 44 crystals that are bonded in three dimensions, it lay typically 13% above single crystals' measured values and 50% above polycrystals', and one in ten was off by a factor of 2."}, "notes": ["The conductivity is a mean over directions, for the perfect lattice as it is at 0 K, whether or not that survives to this temperature.", "The force constants were fitted to the forces in 30 randomly displaced supercells, with Born charges found by perturbation theory with r²SCAN.", "The strongest bonds set the cubic forces' share, which says little of a loosely held atom.", "The carriers' medians are weighted by the heat that each mode carries, and that of the free path needn't be the product of the other two. These medians follow whichever modes still carry the heat, so more scattering can raise them.", "Branches are counted from the lowest at each wavevector.", "The phonons' mesh has 125 wavevectors, and a listed mode's share of the heat is that of all its equivalent wavevectors together. The modes nearest Γ also stand for the longer waves that the mesh misses, so their shares, and those of the lowest frequencies, depend on the mesh.", "Tunnelling between branches is in the conductivity, and is left out of the shares of the heat and of the medians.", "The crystal is taken as perfectly ordered, and any mixing of its elements on one kind of site, as in a solid solution, would usually lower the conductivity, and greatly if their masses differ widely.", "An element's sites are numbered in the order in which the structure lists them.", "Wavevectors q are in the reciprocal axes of the conventional cell.", "The remaining notes are on the crystal's structure and ground state.", "The gap in r²SCAN is typically 20 to 30% too narrow, by our tests."], "values": {"conductivity_W_per_m_K": 12, "isotopically_pure_conductivity_W_per_m_K": 13, "conductivity_in_100_nm_grains_W_per_m_K": 8.5, "frequency_below_which_heat_is_carried_in_100_nm_grains_cm-1": {"50%": 145, "90%": 361}, "percent_of_heat_by_the_lowest_three_branches_in_100_nm_grains": 67, "lattice_thermal_diffusivity_mm2_per_s": 3.9, "isochoric_heat_capacity_MJ_per_m3_K": 3.12, "heat_carriers": {"median_free_path_nm": 45, "median_speed_km_per_s": 6.2, "median_lifetime_ps": 6.4, "percent_of_heat_capacity_that_carries_half_the_heat": 0.65}, "frequency_below_which_heat_is_carried_cm-1": {"50%": 117, "90%": 309}, "percent_of_heat_by_frequency_cm-1": {"0 to 100": 29, "100 to 150": 34, "150 to 200": 18, "200 to 250": 7, "250 to 300": 2, "300 to 350": 3, "350 to 400": 4, "over 400": 3}, "percent_of_heat_by_branch": {"1": 20, "2": 34, "3": 23, "4": 4, "5": 2, "6": 2, "7 to 144": 15}, "modes_that_carry_the_most_heat": [{"branch": 2, "at": "q = (1/5, 1/5, 0)", "equivalent_wavevectors": 12, "frequency_cm-1": 74, "speed_km_per_s": 7.3, "lifetime_ps": 20, "percent_of_heat": 16.6}, {"branch": 3, "at": "q = (1/5, 1/5, 0)", "equivalent_wavevectors": 12, "frequency_cm-1": 101, "speed_km_per_s": 9.8, "lifetime_ps": 8.0, "percent_of_heat": 11.8}, {"branch": 1, "at": "q = (1/5, 1/5, 0)", "equivalent_wavevectors": 12, "frequency_cm-1": 63, "speed_km_per_s": 6.2, "lifetime_ps": 14, "percent_of_heat": 8.5}, {"branch": 2, "at": "q = (2/5, 1/5, 1/5)", "equivalent_wavevectors": 24, "frequency_cm-1": 120, "speed_km_per_s": 6.7, "lifetime_ps": 7.0, "percent_of_heat": 7.2}, {"branch": 1, "at": "q = (2/5, 1/5, 1/5)", "equivalent_wavevectors": 24, "frequency_cm-1": 113, "speed_km_per_s": 6.2, "lifetime_ps": 6.2, "percent_of_heat": 5.6}, {"branch": 3, "at": "q = (2/5, 1/5, 1/5)", "equivalent_wavevectors": 24, "frequency_cm-1": 170, "speed_km_per_s": 8.3, "lifetime_ps": 3.1, "percent_of_heat": 4.7}, {"branch": 2, "at": "q = (2/5, 2/5, 0)", "equivalent_wavevectors": 12, "frequency_cm-1": 145, "speed_km_per_s": 6.7, "lifetime_ps": 8.7, "percent_of_heat": 4.1}, {"branch": 3, "at": "q = (2/5, 0, 0)", "equivalent_wavevectors": 6, "frequency_cm-1": 151, "speed_km_per_s": 9.8, "lifetime_ps": 5.3, "percent_of_heat": 3.2}], "heat_capacity_weighted_anharmonic_linewidth_percent_of_frequency": 1.3, "cubic_forces_at_classical_thermal_displacements_percent_of_harmonic": 15, "four_phonon_percent_of_heat_carrying_phonons_scattering": 3, "tunnelling_percent_of_conductivity": 13}, "structure": {"cell": {"a": 9.425}, "sites": [["Li", "48e", 0.1112, 0.1515, 0.3757], ["Al", "16c", 0.1154, 0.1154, 0.1154], ["N", "8a", 0, 0, 0], ["N", "24d", 0.217, 0, 0.25]], "relaxed_in": "r²SCAN", "starting_structure": "a measured one from the Crystallography Open Database"}, "ground_state": {"method": "r²SCAN", "program": "dft", "energy_above_hull_meV_per_atom": 0, "magnetic_order": "none"}, "notes_on_the_results": {"notes": ["The conductivity would be 3% higher without four-phonon scattering, and 1% higher in the relaxation-time approximation.", "Our own correction for the longest sound waves, which phono3py's mesh samples poorly, gives 17% of the conductivity.", "The grains' walls are taken to scatter every phonon. The conductivity in grains includes 1.5 W/(m K) of tunnelling, which was calculated again with the walls' scattering added to the modes' widths.", "Tunnelling isn't calculated again for the mean values without four-phonon scattering and with one isotope of each element, but is held at 1.5 W/(m K).", "By the fitted force constants, the lowest optical mode at Γ is 205 cm⁻¹, with 57% of its kinetic energy on Li, 32% on Al and 11% on N; and the lowest mode of the waves that double the cell, at N, is 149 cm⁻¹, moving the atoms mostly across the wavevector, with 37% of its kinetic energy on Al, 32% on N (23% on N2) and 31% on Li. A mode can be low because its atoms are heavy, so these shares needn't show which atom is held most loosely.", "A separate calculation of its harmonic spectrum, by frozen waves, found no imaginary mode at its own wavevectors."]}, "run_times": {"this_property": ["Drawing of randomly displaced supercells: 5 s on 4 vCPUs (AMD EPYC).", "r²SCAN single point, 34 runs: from 8 s (144 atoms, 4 k-points) to 50 s (240 atoms, 2×2×2 k-mesh) on 16 vCPUs (AMD EPYC), summing to 8.1 min.", "r²SCAN DFPT permittivity and Born charges with their ground state (48 atoms, 3×3×3 k-mesh, further k-points of its own for the field's response): 13 s on 16 vCPUs (AMD EPYC).", "phono3py and FourPhonon, phonon Boltzmann transport with three-phonon scattering and randomly sampled four-phonon processes, after a fit of force constants to given forces (48 atoms, 125 three-phonon q-points): 5.4 min on 16 vCPUs (AMD EPYC).", "Together these used 3.7 vCPU-hours."]}}